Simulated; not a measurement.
{"formula": "Sc2VAuN", "space_group": "P4/mmm", "property": "optical response and colour of a metal", "method": {"name": "r²SCAN", "program": "dft", "known_error": "In our tests on 21 metals, its reflectance near 633 nm missed the measured one by 4 percentage points in the median, but by 19 to 28 in copper, TiN and AuAl₂, and in an earlier test by 38 in VN."}, "notes": ["The spectrum is that of independent particles, without local fields or spin–orbit coupling. The free electrons' damping isn't calculated, but taken as 0.1 eV. The transitions between bands are smeared by 0.1 eV, and their lifetimes, which would smooth peaks and dips, are left out.", "A reflectance is a flat surface's at normal incidence, and the colour is that of its mirror reflection in daylight. They and ε are means over polarisations. The film is free-standing and has that mean ε, and the sunlight is AM1.5G. The sphere is far smaller than the wavelength, and a value for a range is a mean over photon energy.", "r²SCAN puts the filled d bands of Au too high, so any transitions from them begin too low, in a true metal by some tenths of an eV. These are the figures of the magnetic order that is given, and can change much with that order. The plasma energy and colour can be far off if the moments are false.", "The lowest plasmon is taken as the first energy at which ε₁ rises through zero with an ε₂ under 2, or under 5 if that zero is sharp. The strongest peak of energy loss can lie far higher. Over 8 eV ε₁ often grazes zero, so the plasmon can be many eV wide, and another zero could have counted. Its energy hasn't been tested against measurement.", "The remaining notes are on the crystal's structure and ground state.", "r²SCAN can give a metal moments that are too large, or that the real one lacks, and can choose the wrong order."], "structure": {"cell": {"a": 4.456, "c": 3.911}, "sites": [["Sc", "2e", 0, 0.5, 0.5], ["V", "1a", 0, 0, 0], ["Au", "1c", 0.5, 0.5, 0], ["N", "1b", 0, 0, 0.5]], "relaxed_in": "r²SCAN", "starting_structure": "a calculated one from the Alexandria database"}, "values": {"unscreened_plasma_energy_of_free_electrons_eV": 2.32, "polarisation_of_plasmon_and_onset": "along c", "lowest_plasmon_eV": 13.26, "interband_onset_eV": null, "reflectance_percent": {"450 nm": 45, "550 nm": 47, "633 nm": 50, "650 nm": 51}, "permittivity_at_633_nm": {"ε1": 0.19, "ε2": 17}, "interband_ε2": {"0.5 eV": 55, "0.75 eV": 30, "1 eV": 21, "1.25 eV": 23, "1.5 eV": 22, "2 eV": 16, "3 eV": 9.1, "5 eV": 8.2}, "colour_CIELAB": {"L*": 75, "a*": 1, "b*": 3, "C*": 3}, "sunlight_absorbed_by_an_opaque_piece_percent": 48, "daylight_through_a_10_nm_film_percent": 30, "width_of_hyperbolic_range_eV": null, "absorption_of_a_small_sphere_in_water_um2_per_um3": {"400 to 700 nm": 19, "700 to 1350 nm": 5.3}, "mean_interband_ε2_from_800_to_2500_nm": 27}, "ground_state": {"method": "r²SCAN", "program": "dft", "energy_above_hull_meV_per_atom": 55, "magnetic_order": "antiferromagnetic"}, "notes_on_the_results": {"notes": ["The free electrons' plasma energy is 2.32 eV (2.0 across c and 2.9 along c). The plasmon is given for light polarised along c, where the crystal conducts best. That polarisation's ε₁ first rises through zero at 2.15 eV, but with an ε₂ of 11 that is too damped to count as a plasmon. The lowest zero that is sharp, or has little loss, is the plasmon at 13.26 eV.", "Up to 8 eV, the mean ε₂ of the transitions between bands has a local peak of 10 at 4.3 eV. For light polarised along c, the ε₂ of the transitions between bands is already over 1 at 0.3 eV, the lowest energy that is looked at, so no onset is given. A clear window, in which it stays under 1 just above the plasmon, is looked for only where the plasmon lies under 5 eV.", "At 633 nm, by axis, ε is 0.70 + 20i across c and −0.85 + 11i along c. Depending on the polarisation, the reflectance runs from 45 to 54%, a contrast of 9 points.", "Between 0.5 and 5 eV, a small sphere of it in water absorbs with its most prominent peak at 3.49 eV, where its cross-section for each volume is 37 μm² per μm³ and ε is 0.51 + 6.5i for the polarisation that absorbs most. By 5 eV that cross-section has risen further, to 48. The sphere's plasmon needs ε₁ near −3.5 and a small ε₂.", "From 0.3 eV, the lowest energy that is looked at, to 2.14 eV, ε₁ is negative for one polarisation and positive for another, and that is the widest of several such stretches. But to count as hyperbolic it has to be larger in size than ε₂ in both, and no such range is 0.05 eV wide. Within that stretch it comes nearest at 0.90 eV, where ε is 14 + 19i across c and −22 + 25i along c.", "The order of its spins splits polarisations that the structure makes alike, so its contrast between polarisations and any hyperbolic range may owe something to that order, and aren't given as values."]}, "run_times": {"this_property": ["r²SCAN single point with independent-particle optics (10 atoms, 576 k-points, 288-point k-mesh for the optics, 138 bands, k·p interpolation between the k-points, spin-polarised): 98 s on 16 vCPUs (Intel Xeon)."]}}